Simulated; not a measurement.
{"formula": "TiMnSi", "space_group": "P-62m", "property": "magnetic moments under pressure", "method": {"name": "r²SCAN, from cells of slightly less and more volume with the shape and atoms relaxed, at 0 K", "program": "dft", "known_error": "In our tests of r²SCAN on three strongly magnetic metals, the net moment's fall with pressure was within 12% of the measured one in two of them, but three times too small in YFe₂, and in 29 crystals whose d ln m/d ln V was 1 or more, another meta-GGA found no magnetic order in half, and typically differed by a factor of two in the rest."}, "notes": ["r²SCAN can give V, Cr or Mn moments that are too large, or that the real metal lacks, and may then make it far too soft. In one test, on ten metals in which a third or more of the atoms were of those elements and had at least 1 μB, three bulk moduli were 24 to 43% below the measured ones, and the rest within 18%.", "The remaining notes are on the crystal's structure and ground state.", "r²SCAN can give a metal moments that are too large, or that the real one lacks, and can choose the wrong order.", "r²SCAN's large moments on Mn made several metals' volumes over 5% too large in our tests."], "structure": {"cell": {"a": 6.452, "c": 3.564}, "sites": [["Ti", "3f", 0.4139, 0, 0], ["Mn", "3g", 0.7502, 0, 0.5], ["Si", "1a", 0, 0, 0], ["Si", "2d", "1/3", "2/3", 0.5]], "relaxed_in": "r²SCAN", "starting_structure": "a calculated one from the Alexandria database"}, "values": {"log_moment_slope_with_log_volume": 1.45, "hydrostatic_bulk_modulus_GPa": 124}, "ground_state": {"method": "r²SCAN", "program": "dft", "energy_above_hull_meV_per_atom": 0, "magnetic_order": "ferrimagnetic"}, "notes_on_the_results": {"notes": ["With 2% less and more volume (steps of 0.02 in ln V), and the shape and atoms relaxed, in the same magnetic order, the pressure changes by +2.60 and −2.37 GPa, which is a bulk modulus of 124 GPa. Each 1% of volume changes a by 0.33% and c by 0.34%.", "The integral of the spin density's size, which is 1.38 μB per atom, changes by −2.92% when squeezed and by +2.89% when stretched, so d ln m/d ln V is 1.45. The net moment changes by −0.032 and +0.029 μB per formula unit."]}, "run_times": {"this_property": ["r²SCAN relaxation in a fixed cell, 7 runs (9 atoms, 896 k-points, spin-polarised): from 15 s (2 steps) to 29 s (4 steps) on 16 vCPUs (AMD EPYC), summing to 2.5 min."]}}